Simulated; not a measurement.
{"formula": "Ca3Pt2Au", "space_group": "P4/mmm", "property": "Mössbauer parameters", "of": {"nucleus": "197Au"}, "method": {"name": "r²SCAN", "program": "dft", "known_error": "Those of linear gold(I) were 11 to 38% too small, and those of square-planar gold(III) up to 1.9 mm/s off, most of all where the measured one is near zero."}, "notes": ["Spin–orbit coupling is left out, which can move the gradients at and beside Pt and Au. In our tests it moved some heavy elements' by next to nothing, and Bi's in Bi₂Se₃ by over half.", "The line was fitted to shifts from −1.47 to +2.45 mm/s, so one outside that range may be further off."], "caution": "Some of these results are doubtful; see the notes after them.", "values": {"sites": {"Au": {"isomer_shift_mm_per_s": null, "quadrupole_splitting_mm_per_s": 0.08}}}, "structure": {"cell": {"a": 3.517, "c": 10.55}, "sites": [["Ca", "1a", 0, 0, 0], ["Ca", "2g", 0, 0, 0.3201], ["Pt", "2h", 0.5, 0.5, 0.1624], ["Au", "1d", 0.5, 0.5, 0.5]], "relaxed_in": "r²SCAN", "starting_structure": "a calculated one from the Alexandria database"}, "ground_state": {"method": "r²SCAN", "program": "dft", "energy_above_hull_meV_per_atom": 33, "magnetic_order": "none"}, "notes_on_the_results": {"notes": ["The parameters are for atoms at rest. Velocities are for the γ ray of 77.3 keV. The splitting has the sign of eQVzz, for the ground level's tabulated quadrupole moment Q of +547 mb (Stone, IAEA, INDC(NDS)-0833, 2021).", "At Au the isomer shift comes out as +6.69 mm/s.", "At Au, a coarser mesh of k-points changes the quadrupole splitting by 0.03 mm/s.", "So its gradient, in 10²¹ V/m², isn't given as a value: Vzz = +0.78 along c and η = 0.", "By Löwdin's projections in the DFT code, Au's d orbitals hold 9.72 electrons, and dxy + dx²−y² − (dxz + dyz)/2 − dz² is 0.00, with z along the axis of Vzz. These counts move charge from anions to cations, so they compare only between sites with like neighbours, and to about 0.03 electron. A positive imbalance makes Vzz more positive, but uneven p orbitals, which aren't counted, often outweigh it.", "The isomer shift is against a source in Pt, from the density at the nucleus by a straight line that is fitted to the measured shifts of 12 sites. It misses those by nearly a fifth of their range, so the shift isn't given as a value."]}, "run_times": {"this_property": ["r²SCAN single point with electric field gradients (6 atoms, 3,240 k-points): 27 s on 4 vCPUs (Intel Xeon).", "r²SCAN single point with electric field gradients on a coarser k-mesh as a check (6 atoms, 1,352 k-points): 17 s on 4 vCPUs (Intel Xeon).", "r²SCAN single point (6 atoms, 726 k-points): 14 s on 4 vCPUs (AMD EPYC).", "Together these used 3.9 vCPU-minutes."]}}